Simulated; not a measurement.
{"formula": "Rb2TlMo3F12", "space_group": "C2/m", "property": "Bader charges", "method": {"name": "r²SCAN+U (U = 2.7 eV on Mo), with Bader's analysis of the density", "program": "our DFT code", "known_error": "In our tests on over 100 crystals, our DFT code's and VASP's mean charges of an element differed by 0.01 e in the median, and by about 0.3 e at most, in perchlorates, where our DFT code's match a calculation with all the electrons."}, "notes": ["A Bader charge is not an oxidation state: in a salt it's usually smaller, and in an alloy it also counts how the atoms share the space.", "Our own script averages the atoms' charges, and gives any maximum of the density on a bond between two like atoms of a non-metal or metalloid to those atoms.", "The values leave out spin–orbit coupling.", "The remaining notes are on the crystal's structure and ground state.", "The gap in r²SCAN+U may be too narrow, but a U on Mo or W can also open a gap in a crystal that is really a metal.", "r²SCAN+U can choose the wrong magnetic order, or give one to a crystal that really has none."], "caution": "The crystal's structure or ground state is in some doubt; see the notes after the results.", "values": {"mean_charges_e": {"Rb": 0.93, "Tl": 0.89, "Mo": 2.18, "F": -0.77}, "mean_basin_volumes_Å3": {"Rb": 29.0, "Tl": 28.9, "Mo": 12.9, "F": 16.0}}, "structure": {"cell": {"a": 13.451, "b": 7.754, "c": 7.516, "beta": 120.04}, "sites": [["Rb", "4i", 0.3387, 0, 0.0933], ["Tl", "2a", 0, 0, 0], ["Mo", "2c", 0, 0, 0.5], ["Mo", "4f", 0.25, 0.25, 0.5], ["F", "4i", 0.1235, 0, 0.7977], ["F", "4i", 0.3126, 0, 0.5763], ["F", "8j", 0.0822, 0.1897, 0.424], ["F", "8j", 0.2011, 0.2141, 0.1987]], "relaxed_in": "r²SCAN+U (U = 2.7 eV on Mo)", "starting_structure": "a calculated one from the Alexandria database"}, "ground_state": {"method": "r²SCAN+U", "program": "our DFT code", "energy_above_hull_meV_per_atom": 16, "magnetic_order": "ferrimagnetic"}, "notes_on_the_results": {"notes": ["The basins leave out 6% of the cell, where the density is under 0.001 electrons per bohr³.", "The remaining notes are on the crystal's structure and ground state.", "The crystal's relaxation began in space group R-3m with 18 atoms in the primitive cell, and didn't keep that symmetry.", "In rougher runs, whose k-points may differ, another magnetic order lies only 0.2 meV per Mo above the one that is given, and has a gap in r²SCAN+U that is about 0.3 eV wider."]}, "run_times": {"this_property": ["Our DFT code, r²SCAN+U single point with Bader charges (18 atoms, 128 k-points, spin-polarised): 50 s on 16 vCPUs (Intel Xeon)."]}}